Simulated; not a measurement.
{"formula": "Ba2InAlO5", "space_group": "P6_3/mmc", "property": "barrier to an ion's migration", "of": {"ion": "Ba", "charge": 2, "mechanism": "interstitial", "path": "the easiest"}, "method": {"name": "r²SCAN in a supercell, on paths from nudged elastic bands in the learned potential PET-MAD", "program": "The DFT code, with UPET 0.3.1 and ASE 3.30 for the paths", "known_error": "For insulators' own interstitials we have compared only four barriers with measurements, and plain r²SCAN was 0.2 to 0.4 eV too low for F in three fluorites, and 0.06 for Ag in AgBr."}, "notes": ["The barrier is the least energy, above the lowest form of one isolated interstitial, at which the hops that were found join into an endless path. The energy to make the interstitial, its binding to other defects, and zero-point motion are left out.", "The supercell has 108 atoms and repeats every 10.1 Å, with the crystal's lattice held. The interstitial is made by adding Ba²⁺, against a uniform background charge, so no polaron goes with it.", "The potential's own figures and the hops' lengths come from structures that the learned potential PET-MAD relaxed and DFT didn't. The potential was trained on r²SCAN, and has no notion of charge.", "The search follows a limited number of forms and hops, and can miss a lower path.", "Fixed settings of the search for hops, unless a run says otherwise: BFGS relaxes the defect's forms to 0.015 eV/Å or for 150 steps, whichever comes first. Each hop is first relaxed halfway along, in up to 5 of the roomiest ways past the atoms in between. Only hops that may bear on a barrier, and a few more, get a band, by one of those ways. Another way gets one only if its middle lies below that band's top, so a lower way can be missed. A band starts with 5 to 9 images between its ends, and has springs of 1 eV/Å² and the improved tangent. FIRE moves it to 0.3 eV/Å or for 25 steps, and then, with its top image climbing and looser limits for the others, to 0.04 eV/Å or for 80 steps. A band that passes a resting place is split there. A top image that hasn't settled is then moved on its own, by BFGS. A hop is given up if its ends relax to other places, if over 0.12 eV/Å is left on its top image, or if an atom jumps over 2.2 Å between images. In a larger cell BFGS relaxes each form and saddle to 0.01 eV/Å or for 110 steps, with a saddle kept from moving along its unstable mode, or along its band if none is found. It counts as lost there if its fastest atom's distance to one of its 4 nearest neighbours changes by over 0.3 Å. Any band still running 120 minutes into the search is stopped, and so is any relaxation at 180 minutes.", "Fixed settings of the denser bands in PET-MAD: up to 12 hops that still have no saddle, and may decide the easiest path or the barrier that was asked for, get such bands from two starts, and keep the lower. Those have 7 to 35 images between their ends, whatever number the run has set, and springs of 5 eV/Å². FIRE moves them whole for up to 250 steps, and only then do their top images climb, by BFGS. They are given up 220 minutes into the search, and in this potential the search's other two limits on time are 180 minutes longer than usual.", "Fixed settings of DFT's correction of a hop: it takes up to 10 quasi-Newton steps, which start from the potential's force constants and move no atom over 0.2 Å. They end once the next is predicted to change the energy by under 0.02 eV, or 0.06 after the last that is allowed, and that change is added. A saddle whose first forces reach 0.15 eV/Å (rms) is also tested by a step off it, if any step is left.", "The remaining notes are on the crystal's structure and ground state.", "A real form can lie above another if it is made at high pressure or temperature. DFT can also misrank two forms, as r²SCAN puts rutile above anatase, and hcp Co above bcc.", "The gap of an oxide of Zn, Cd, In or tetravalent Sn in r²SCAN is often half the real one."], "caution": "Some of these results are doubtful; see the notes after them.", "values": {"barrier_eV": 0.55, "path_crosses_the_crystal": "in the ab plane", "hops_calculated_in_DFT": [{"between": "two like interstitial sites", "length_Å": 2.13, "direction": "along a", "saddle_above_the_lowest_form_eV": 0.55}], "neighbours_of_the_moving_ion": {"at_the_limiting_saddle": "3 O at 2.59 to 2.78 Å and 2 Al at 3.00 Å", "nearest_other_atom_there": "O at 3.04 Å", "nearest_O_there_had_they_not_moved": "2.35 to 3.20 Å"}, "by_the_learned_potential_alone": {"barrier_without_size_correction_eV": 0.67, "energies_along_the_limiting_hop_without_size_correction_eV": [0.02, 0.09, 0.17, 0.41, 0.67, 0.16, 0.0], "limiting_hop_bows_by_Å": 0.5}}, "structure": {"cell": {"a": 5.86, "c": 19.765}, "sites": [["Ba", "2a", 0, 0, 0], ["Ba", "2c", "1/3", "2/3", 0.25], ["Ba", "4f", "1/3", "2/3", 0.6057], ["In", "4f", "1/3", "2/3", 0.0667], ["Al", "4e", 0, 0, 0.1631], ["O", "2b", 0, 0, 0.25], ["O", "6g", 0.5, 0, 0], ["O", "12k", 0.1633, 0.3266, 0.1338]], "relaxed_in": "r²SCAN", "starting_structure": "a measured one from the Crystallography Open Database"}, "ground_state": {"method": "r²SCAN", "program": "dft", "energy_above_hull_meV_per_atom": 18, "magnetic_order": "none"}, "notes_on_the_results": {"notes": ["In PET-MAD the perfect supercell is slightly unstable: relaxed from small random shifts, its atoms end up to 0.42 Å from their sites, and its energy falls by 5.0 meV per atom, or 0.54 eV in all. The hops are those of the distorted supercell, with one of each kind standing for the rest.", "As the potential relaxes it in this supercell, without DFT, the interstitial is at (0.55, 0.09, 0.25), with 6 O at 2.72 to 2.89 Å, 4 Al at 3.40 Å and 3 Ba at 3.03 to 3.37 Å.", "The path also needs 1 other kind of hop, with a lower saddle, which this calculation left to the potential.", "The barrier isn't corrected for the strain between the defect and its periodic copies, which is often worth 0.1 eV. The potential's correction, from a cell of 324 atoms (17.6 Å), wasn't applied, since not every form and saddle could be followed into that cell. By a sum over point charges, the charge's interaction with its copies makes the barrier too low by about 0.7 eV divided by the static permittivity, which wasn't calculated.", "On the potential's interstitial and saddle, r²SCAN found forces of 0.08 eV/Å (rms). Relaxing them in r²SCAN moved atoms by up to 0.11 Å. That took 1 step for the interstitial and 1 step for the saddle.", "Of 2 candidate hops, the potential has a finished band for each. With no correction for the cell's size, it has the limiting hop's top at 0.67 eV. The lowest hop that this calculation left to the potential is one in which 2 atoms move together, by 2.15 and 2.15 Å, with its top at 0.12 eV.", "No barrier is given for all three directions, since one candidate hop's saddle wasn't reached or wasn't sought, and the learned potential's rough energy halfway along it, 1.20 eV in this supercell, leaves open that this hop gives a lower path, once 0.05 eV is allowed for that energy's error.", "In the supercell the potential has 0.67 eV for the saddle that limits its own easiest path, and on the same structures, with no atom moved, a second potential, PET-OMat, has 0.72 eV.", "The remaining notes are on the crystal's structure and ground state.", "The crystal lies 18 meV per atom above another structure of this formula, one built by analogy with a form of Ba₂InGaO₅, in space group Imma."]}, "run_times": {"this_property": ["The learned potential PET-MAD, relaxations and nudged elastic bands for an interstitial's hops, then single points of the smaller cell in PET-OMat (109 atoms, at least 2 paths, minima and saddles relaxed again with 325 atoms): 27 min on 16 vCPUs (AMD EPYC).", "The learned potential PET-MAD, finite-difference Hessian to precondition DFT's steps, 2 runs (109 atoms): 1.8 min each on 4 vCPUs (Intel Xeon).", "r²SCAN single point, 4 runs (109 atoms, 1 k-point, charged cell): 13 to 15 s each on 16 vCPUs (AMD EPYC), summing to 56 s.", "Together these used 7.7 vCPU-hours."]}}